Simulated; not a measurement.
{"formula": "Ra2UF8", "space_group": "C2/m", "property": "magnetic ground state among collinear orders", "method": {"name": "r²SCAN+U (U = 1 eV on uranium)", "program": "dft", "known_error": "On oxides and halides of Ce and uranium we have tested it on only two measured magnets, which are too few to give its error."}, "notes": ["The moments are spins alone, and a site's is that within a sphere whose radius is about 0.4 of its atom's shortest bond.", "The values with spin–orbit coupling rest on a further run, with no atom moved and the spins started along c. All the others leave it out. A small change in an actinide's spin doesn't show that the coupling matters little.", "Nearly all the compounds of Ra from which the hull is built are copies of like elements' compounds, so a missing competing phase is likelier than usual.", "The moments on uranium are the spins alone, without the orbital moment, which opposes the spin and is usually as large or larger. The real moments on uranium, and their order, may be quite different, or they may vanish.", "In our tests on UO₂, CeO₂ and CeF₃, the gap in r²SCAN+U was about 1 to 3 eV too narrow (against the measured gaps in Chen and Kaltsoyannis, J. Phys. Chem. C 126, 11426, 2022; Lukens et al., Chemical Science, 2023; and Itoh et al., Journal of Luminescence, 2009).", "With spin–orbit coupling a gap in r²SCAN+U is usually too narrow, so it needn't be nearer the real one than the gap without."], "caution": "Some of these results are doubtful; see the notes after them.", "values": {"magnetic_order": "ferromagnetic", "kind_of_order_is_decided_in_this_method": false, "net_moment_μB_per_formula_unit": 2.0, "magnetisation_T": 0.13, "site_moments_μB": {"U": 1.67}, "with_spin_orbit": {"sizes_of_spin_moments_μB": {"U": 1.59}, "net_spin_moment_μB_per_formula_unit": 1.92}, "without_it_on_the_same_k_points": {"sizes_of_spin_moments_μB": {"U": 1.67}, "net_spin_moment_μB_per_formula_unit": 2.0}, "list_of_orders": [{"order": "spins opposed in none of the U–U pairs at 4.33 Å, none at 5.83 Å and all at 8.05 Å", "energy_meV_per_magnetic_atom": 0.0}, {"order": "spins opposed in none of the U–U pairs at 4.33 Å, all at 5.83 Å and none at 8.05 Å", "energy_meV_per_magnetic_atom": 0.0}, {"order": "spins opposed in none of the U–U pairs at 4.33 Å, all at 5.83 Å and all at 8.05 Å", "energy_meV_per_magnetic_atom": 0.0}, {"order": "parallel spins", "energy_meV_per_magnetic_atom": 0}, {"order": "spins opposed in all of the U–U pairs at 4.33 Å, all at 5.83 Å and half at 8.05 Å", "energy_meV_per_magnetic_atom": 0.3}]}, "structure": {"cell": {"a": 15.511, "b": 4.333, "c": 5.827, "beta": 110.91}, "sites": [["Ra", "4i", 0.3255, 0, 0.3206], ["U", "2a", 0, 0, 0], ["F", "4i", 0.0949, 0, 0.3802], ["F", "4i", 0.128, 0, 0.9196], ["F", "4i", 0.2852, 0, 0.7471], ["F", "4i", 0.4902, 0, 0.1997]], "relaxed_in": "r²SCAN+U (U = 1 eV on uranium)", "starting_structure": "a guess, made by putting other elements into another crystal's structure, with its cell estimated from like compounds, by learned potentials and a fit to DFT's volumes"}, "ground_state": {"method": "r²SCAN+U", "program": "dft", "energy_above_hull_meV_per_atom": 0}, "notes_on_the_results": {"notes": ["By their coarse meshes of k-points, the list's energies can be several meV off.", "The lowest orders that were compared lie within 1 meV per magnetic atom of each other, so in this method the crystal would order only below about 10 K, if at all, unless other pairs of spins couple more strongly.", "The magnetic order is undecided, since the lowest states are too close to rank with confidence. One of them has opposed spins and no net moment, and the values are for another.", "This is the lowest state found from seven collinear starts. The list's distances and energies, per U, are from rougher runs with fewer k-points, on the structure relaxed from parallel spins. With the full k-points, and relaxed only where that promised a gain, the best other state lies within 0.1 meV per U of it. In the rougher runs, an opposed order at +0.3 meV per U has a gap in r²SCAN+U that is 0.11 eV wider than parallel spins'. The list leaves out further states, from +0.3 up.", "The electrons with a U may settle in several states, and this is the lowest that a search found in this cell."]}}